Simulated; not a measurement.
{"formula": "Sr2Ir4AlGe3", "space_group": "P-4m2", "property": "Mössbauer parameters", "of": {"nucleus": "193Ir"}, "method": {"name": "r²SCAN", "program": "dft", "known_error": "These runs use's own PAW data, which differ from the ground state's."}, "notes": ["Spin–orbit coupling is left out, which can move the gradients at and beside Ir. In our tests it moved some heavy elements' by next to nothing, and Bi's in Bi₂Se₃ by over half."], "values": {"sites": {"Ir1": {"isomer_shift_mm_per_s": -0.45, "quadrupole_splitting_mm_per_s": 2.25, "Vzz_1e21_V_per_m2": 14.6, "asymmetry": 0, "Vzz_axis": "along c"}, "Ir2": {"isomer_shift_mm_per_s": -0.47, "quadrupole_splitting_mm_per_s": 2.19, "Vzz_1e21_V_per_m2": 14.2, "asymmetry": 0, "Vzz_axis": "along c"}, "Ir3": {"isomer_shift_mm_per_s": 1.12, "quadrupole_splitting_mm_per_s": -2.54, "Vzz_1e21_V_per_m2": -15.4, "asymmetry": 0.65, "Vzz_axis": "along c (towards a neighbouring Ge)"}}, "mean_isomer_shift_mm_per_s": 0.33}, "structure": {"cell": {"a": 4.226, "c": 10.482}, "sites": [["Sr", "2g", 0, 0.5, 0.2481], ["Ir", "1a", 0, 0, 0], ["Ir", "1b", 0.5, 0.5, 0], ["Ir", "2g", 0, 0.5, 0.6301], ["Al", "1c", 0.5, 0.5, 0.5], ["Ge", "1d", 0, 0, 0.5], ["Ge", "2g", 0, 0.5, 0.8748]], "relaxed_in": "r²SCAN", "starting_structure": "a calculated one from the Alexandria database"}, "ground_state": {"method": "r²SCAN", "program": "dft", "energy_above_hull_meV_per_atom": 57, "magnetic_order": "none"}, "notes_on_the_results": {"notes": ["The parameters are for atoms at rest. Velocities are for the γ ray of 73 keV. The splitting has the sign of eQVzz, for the ground level's tabulated quadrupole moment Q of +751 mb (Stone, IAEA, INDC(NDS)-0833, 2021). A site's number counts its element's sites in the structure's order.", "By Löwdin's projections in the DFT code, Ir1's d orbitals hold 8.10 electrons, and dxy + dx²−y² − (dxz + dyz)/2 − dz² is −0.24, with z along the axis of Vzz; Ir2's d orbitals hold 8.10 electrons, and dxy + dx²−y² − (dxz + dyz)/2 − dz² is −0.23, with z along the axis of Vzz; Ir3's d orbitals hold 8.24 electrons, and dxy + dx²−y² − (dxz + dyz)/2 − dz² is +0.08, with z along the axis of Vzz. These counts move charge from anions to cations, so they compare only between sites with like neighbours, and to about 0.03 electron. A positive imbalance makes Vzz more positive, but uneven p orbitals, which aren't counted, often outweigh it.", "The isomer shift is against Ir metal, from the density at the nucleus by a straight line that is fitted to the measured shifts of 7 sites. So few sites make the known error itself unsure, and five of them are complex ions, which we calculated in salts of our own choice."]}, "run_times": {"this_property": ["r²SCAN single point with electric field gradients (10 atoms, 2,250 k-points): 2.1 min on 4 vCPUs (Intel Xeon).", "r²SCAN single point with electric field gradients on a coarser k-mesh as a check (10 atoms, 968 k-points): 1.9 min on 4 vCPUs (Intel Xeon).", "r²SCAN single point (10 atoms, 486 k-points): 50 s on 4 vCPUs (Intel Xeon).", "Together these used 19 vCPU-minutes."]}}